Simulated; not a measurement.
{"material": "amorphous Al₀.₈Sc₀.₂O₁.₅ on GaN", "family": "amorphous insulators on GaN and silicon carbide", "design": {"channel": "GaN", "host": "Al", "guest": "Sc", "share": 0.2, "nitrogen": 0}, "what": "one periodic stack of amorphous Al₀.₈Sc₀.₂O₁.₅ and GaN(0001), with two interfaces", "formula": "Al40Ga120Sc10H18N120O84", "method": "Quenched from the melt with the learned potential PET-MAD, and partly relaxed in r²SCAN with the channel's inner planes held. The barriers use this stack's line-up, HSE06 edges for the channel, and dielectric-dependent PBE0 edges for the vibrating glass. The channel is two mirrored halves, whose backs are capped with hydrogen and face each other across a gap.", "check_against_measurements": {"summary": "Barriers for holes were compared with 18 photoemission values from three groups, mostly of simple oxides on GaN. A change of insulator within one group's values was 0.63 eV off, against 1.03 eV for predicting no change, but among the metal oxides alone it was hardly better than predicting no change. Barriers for electrons failed the same check (1.6 eV off, no better than no change), and oxynitrides, the interface's own dipole and the other properties are unchecked.", "properties": {"barrier for holes": {"bar": "missed, with an error in a change of 0.63 eV, where 0.5 was allowed and predicting no change gives 1.03", "least_change_taken_as_resolved": "0.65 eV"}}, "failed": {"barrier for electrons": "an error in a change of 1.63 eV, against a bar of 0.50 and 1.60 for predicting no change"}}, "known_limit": "Against 12 measured cases on GaN and SiC, ten of this method's conduction edges were within about 0.8 eV, as often high as low. MgO's was about 3 eV too low, and that of an oxide of Al and Ti 1.5 eV too high. So a change in the barrier for electrons between insulators was no better than predicting none.", "caveats": ["By our own rule, a cell is partly crystallised if its cations' strongest Bragg peak is over half a perfect crystal's. Glassy ones have 0.15 to 0.4 of it, and some lie between.", "The hybrid's gaps of these glasses can miss those of real films by about 2 eV either way. Silica's is 9.9 eV against a measured 8.9 (Afanas'ev and Stesmans, 2000), and MgO's barriers on GaN are 2.3 eV for holes and 0.1 for electrons, against a measured 1.2 and 2.8 (Supardan and colleagues, 2019)."], "against_photoemission": "This very pair wasn't compared. In the check's Al₂O₃ on GaN, the insulator's conduction edge over the channel's valence edge is 0.13 eV above the median of 3 series of measurements (whose values span 0.8 eV), and the barrier for holes is within 0.1 eV of the median of 2 series of measurements (whose values span 0.8 eV). This design may miss by another amount.", "quench_ps": 13.8, "partly_crystallised": false, "strongest_bragg_peak_of_the_cations": 0.264, "barriers_ev": {"electrons": 2.42, "holes": 1.413}, "r2scan_gap_at_one_k_point_ev": 2.129, "largest_force_left_ev_angstrom": 0.083, "structure_from_learned_potential": {"lattice_angstrom": [[9.567, 5.524, 0.0], [-9.567, 5.524, 0.0], [0.0, 0.0, 46.321]], "sites_fractional": [["Ga", 0.9967, 0.5001, 0.603], ["Ga", 0.1622, 0.8286, 0.606], ["Ga", 0.9947, 0.9927, 0.6086], ["Ga", 0.1692, 0.3347, 0.6015], ["Ga", 0.3283, 0.6635, 0.6044], ["Ga", 0.3279, 0.1606, 0.6072], ["Ga", 0.4966, 0.4908, 0.6069], ["Ga", 0.6638, 0.8377, 0.6051], ["Ga", 0.4916, 0.9933, 0.6059], ["Ga", 0.6686, 0.3363, 0.6048], ["Ga", 0.834, 0.668, 0.6043], ["Ga", 0.8425, 0.1701, 0.6078], ["N", 0.1636, 0.6655, 0.5905], ["N", 0.3287, 0.997, 0.5924], ["N", 0.1621, 0.1603, 0.5926], ["N", 0.3384, 0.5019, 0.591], ["N", 0.4948, 0.8316, 0.591], ["N", 0.4967, 0.3247, 0.5918], ["N", 0.6622, 0.6651, 0.5937], ["N", 0.8359, 0.0029, 0.5926], ["N", 0.6679, 0.1636, 0.5951], ["N", 0.8301, 0.4996, 0.5901], ["N", 0.0, 0.834, 0.5913], ["N", 0.9998, 0.3337, 0.591], ["Ga", 0.1666, 0.6673, 0.549], ["Ga", 0.3325, 0.9997, 0.55], ["Ga", 0.1657, 0.164, 0.55], ["Ga", 0.3352, 0.5012, 0.5492], ["Ga", 0.4993, 0.8332, 0.5493], ["Ga", 0.4991, 0.3319, 0.5498], ["Ga", 0.6656, 0.6662, 0.5504], ["Ga", 0.8348, 0.001, 0.5503], ["Ga", 0.6672, 0.1659, 0.5506], ["Ga", 0.8329, 0.5002, 0.5487], ["Ga", 0.0005, 0.8342, 0.5497], ["Ga", 0.9992, 0.3329, 0.549], ["N", 0.0, 0.5, 0.5358], ["N", 0.1667, 0.8333, 0.5358], ["N", 0.0, 0.0, 0.5358], ["N", 0.1667, 0.3333, 0.5358], ["N", 0.3333, 0.6667, 0.5358], ["N", 0.3333, 0.1667, 0.5358], ["N", 0.5, 0.5, 0.5358], ["N", 0.6667, 0.8333, 0.5358], ["N", 0.5, 0.0, 0.5358], ["N", 0.6667, 0.3333, 0.5358], ["N", 0.8333, 0.6667, 0.5358], ["N", 0.8333, 0.1667, 0.5358], ["Ga", 0.0, 0.5, 0.4936], ["Ga", 0.1667, 0.8333, 0.4936], ["Ga", 0.0, 0.0, 0.4936], ["Ga", 0.1667, 0.3333, 0.4936], ["Ga", 0.3333, 0.6667, 0.4936], ["Ga", 0.3333, 0.1667, 0.4936], ["Ga", 0.5, 0.5, 0.4936], ["Ga", 0.6667, 0.8333, 0.4936], ["Ga", 0.5, 0.0, 0.4936], ["Ga", 0.6667, 0.3333, 0.4936], ["Ga", 0.8333, 0.6667, 0.4936], ["Ga", 0.8333, 0.1667, 0.4936], ["N", 0.1667, 0.6667, 0.4798], ["N", 0.3333, 1.0, 0.4798], ["N", 0.1667, 0.1667, 0.4798], ["N", 0.3333, 0.5, 0.4798], ["N", 0.5, 0.8333, 0.4798], ["N", 0.5, 0.3333, 0.4798], ["N", 0.6667, 0.6667, 0.4798], ["N", 0.8333, 1.0, 0.4798], ["N", 0.6667, 0.1667, 0.4798], ["N", 0.8333, 0.5, 0.4798], ["N", 0.0, 0.8333, 0.4798], ["N", 1.0, 0.3333, 0.4798], ["Ga", 0.1667, 0.6667, 0.4375], ["Ga", 0.3333, 1.0, 0.4375], ["Ga", 0.1667, 0.1667, 0.4375], ["Ga", 0.3333, 0.5, 0.4375], ["Ga", 0.5, 0.8333, 0.4375], ["Ga", 0.5, 0.3333, 0.4375], ["Ga", 0.6667, 0.6667, 0.4375], ["Ga", 0.8333, 1.0, 0.4375], ["Ga", 0.6667, 0.1667, 0.4375], ["Ga", 0.8333, 0.5, 0.4375], ["Ga", 0.0, 0.8333, 0.4375], ["Ga", 1.0, 0.3333, 0.4375], ["N", 0.0, 0.5, 0.4237], ["N", 0.1667, 0.8333, 0.4237], ["N", 0.0, 0.0, 0.4237], ["N", 0.1667, 0.3333, 0.4237], ["N", 0.3333, 0.6667, 0.4237], ["N", 0.3333, 0.1667, 0.4237], ["N", 0.5, 0.5, 0.4237], ["N", 0.6667, 0.8333, 0.4237], ["N", 0.5, 0.0, 0.4237], ["N", 0.6667, 0.3333, 0.4237], ["N", 0.8333, 0.6667, 0.4237], ["N", 0.8333, 0.1667, 0.4237], ["Ga", 0.0, 0.5, 0.3814], ["Ga", 0.1667, 0.8333, 0.3814], ["Ga", 0.0, 0.0, 0.3814], ["Ga", 0.1667, 0.3333, 0.3814], ["Ga", 0.3333, 0.6667, 0.3814], ["Ga", 0.3333, 0.1667, 0.3814], ["Ga", 0.5, 0.5, 0.3814], ["Ga", 0.6667, 0.8333, 0.3814], ["Ga", 0.5, 0.0, 0.3814], ["Ga", 0.6667, 0.3333, 0.3814], ["Ga", 0.8333, 0.6667, 0.3814], ["Ga", 0.8333, 0.1667, 0.3814], ["N", 0.1667, 0.6667, 0.3676], ["N", 0.3333, 1.0, 0.3676], ["N", 0.1667, 0.1667, 0.3676], ["N", 0.3333, 0.5, 0.3676], ["N", 0.5, 0.8333, 0.3676], ["N", 0.5, 0.3333, 0.3676], ["N", 0.6667, 0.6667, 0.3676], ["N", 0.8333, 1.0, 0.3676], ["N", 0.6667, 0.1667, 0.3676], ["N", 0.8333, 0.5, 0.3676], ["N", 0.0, 0.8333, 0.3676], ["N", 1.0, 0.3333, 0.3676], ["H", 0.3333, 1.0, 0.3456], ["H", 0.1667, 0.1667, 0.3456], ["H", 0.3333, 0.5, 0.3456], ["H", 0.5, 0.8333, 0.3456], ["H", 0.6667, 0.6667, 0.3456], ["H", 0.6667, 0.1667, 0.3456], ["H", 0.8333, 0.5, 0.3456], ["H", 0.0, 0.8333, 0.3456], ["H", 1.0, 0.3333, 0.3456], ["Ga", 0.0012, 0.4956, 0.997], ["Ga", 0.1675, 0.8416, 0.9975], ["Ga", 0.0001, 0.0023, 0.0036], ["Ga", 0.1679, 0.3349, 0.0037], ["Ga", 0.335, 0.6677, 0.0013], ["Ga", 0.3312, 0.1673, 0.9987], ["Ga", 0.5016, 0.501, 0.0004], ["Ga", 0.6672, 0.8352, 0.9996], ["Ga", 0.4949, 0.0007, 0.001], ["Ga", 0.6663, 0.3351, 0.001], ["Ga", 0.8419, 0.6705, 0.998], ["Ga", 0.8323, 0.1615, 0.001], ["N", 0.1651, 0.6681, 0.011], ["N", 0.3306, 0.0027, 0.0142], ["N", 0.1691, 0.1692, 0.0158], ["N", 0.3368, 0.5031, 0.015], ["N", 0.5007, 0.8346, 0.0143], ["N", 0.4992, 0.3336, 0.0135], ["N", 0.6713, 0.6685, 0.0121], ["N", 0.8293, 0.9969, 0.0155], ["N", 0.6648, 0.1664, 0.0138], ["N", 0.8379, 0.5022, 0.0129], ["N", 0.0005, 0.834, 0.0141], ["N", 0.9986, 0.3319, 0.0144], ["Ga", 0.1657, 0.6669, 0.0548], ["Ga", 0.3323, 0.0003, 0.0559], ["Ga", 0.1679, 0.1669, 0.057], ["Ga", 0.3345, 0.5008, 0.0568], ["Ga", 0.5006, 0.8337, 0.0562], ["Ga", 0.4993, 0.3328, 0.0559], ["Ga", 0.6681, 0.6674, 0.0553], ["Ga", 0.8323, 0.9995, 0.0569], ["Ga", 0.6662, 0.1665, 0.056], ["Ga", 0.8347, 0.5009, 0.0553], ["Ga", 0.0001, 0.8326, 0.056], ["Ga", 0.9994, 0.3336, 0.0563], ["N", 0.0, 0.5, 0.0699], ["N", 0.1667, 0.8333, 0.0699], ["N", 0.0, 0.0, 0.0699], ["N", 0.1667, 0.3333, 0.0699], ["N", 0.3333, 0.6667, 0.0699], ["N", 0.3333, 0.1667, 0.0699], ["N", 0.5, 0.5, 0.0699], ["N", 0.6667, 0.8333, 0.0699], ["N", 0.5, 0.0, 0.0699], ["N", 0.6667, 0.3333, 0.0699], ["N", 0.8333, 0.6667, 0.0699], ["N", 0.8333, 0.1667, 0.0699], ["Ga", 0.0, 0.5, 0.1121], ["Ga", 0.1667, 0.8333, 0.1121], ["Ga", 0.0, 0.0, 0.1121], ["Ga", 0.1667, 0.3333, 0.1121], ["Ga", 0.3333, 0.6667, 0.1121], ["Ga", 0.3333, 0.1667, 0.1121], ["Ga", 0.5, 0.5, 0.1121], ["Ga", 0.6667, 0.8333, 0.1121], ["Ga", 0.5, 0.0, 0.1121], ["Ga", 0.6667, 0.3333, 0.1121], ["Ga", 0.8333, 0.6667, 0.1121], ["Ga", 0.8333, 0.1667, 0.1121], ["N", 0.1667, 0.6667, 0.126], ["N", 0.3333, 1.0, 0.126], ["N", 0.1667, 0.1667, 0.126], ["N", 0.3333, 0.5, 0.126], ["N", 0.5, 0.8333, 0.126], ["N", 0.5, 0.3333, 0.126], ["N", 0.6667, 0.6667, 0.126], ["N", 0.8333, 1.0, 0.126], ["N", 0.6667, 0.1667, 0.126], ["N", 0.8333, 0.5, 0.126], ["N", 0.0, 0.8333, 0.126], ["N", 1.0, 0.3333, 0.126], ["Ga", 0.1667, 0.6667, 0.1682], ["Ga", 0.3333, 1.0, 0.1682], ["Ga", 0.1667, 0.1667, 0.1682], ["Ga", 0.3333, 0.5, 0.1682], ["Ga", 0.5, 0.8333, 0.1682], ["Ga", 0.5, 0.3333, 0.1682], ["Ga", 0.6667, 0.6667, 0.1682], ["Ga", 0.8333, 1.0, 0.1682], ["Ga", 0.6667, 0.1667, 0.1682], ["Ga", 0.8333, 0.5, 0.1682], ["Ga", 0.0, 0.8333, 0.1682], ["Ga", 1.0, 0.3333, 0.1682], ["N", 0.0, 0.5, 0.182], ["N", 0.1667, 0.8333, 0.182], ["N", 0.0, 0.0, 0.182], ["N", 0.1667, 0.3333, 0.182], ["N", 0.3333, 0.6667, 0.182], ["N", 0.3333, 0.1667, 0.182], ["N", 0.5, 0.5, 0.182], ["N", 0.6667, 0.8333, 0.182], ["N", 0.5, 0.0, 0.182], ["N", 0.6667, 0.3333, 0.182], ["N", 0.8333, 0.6667, 0.182], ["N", 0.8333, 0.1667, 0.182], ["Ga", 0.0, 0.5, 0.2243], ["Ga", 0.1667, 0.8333, 0.2243], ["Ga", 0.0, 0.0, 0.2243], ["Ga", 0.1667, 0.3333, 0.2243], ["Ga", 0.3333, 0.6667, 0.2243], ["Ga", 0.3333, 0.1667, 0.2243], ["Ga", 0.5, 0.5, 0.2243], ["Ga", 0.6667, 0.8333, 0.2243], ["Ga", 0.5, 0.0, 0.2243], ["Ga", 0.6667, 0.3333, 0.2243], ["Ga", 0.8333, 0.6667, 0.2243], ["Ga", 0.8333, 0.1667, 0.2243], ["N", 0.1667, 0.6667, 0.2381], ["N", 0.3333, 1.0, 0.2381], ["N", 0.1667, 0.1667, 0.2381], ["N", 0.3333, 0.5, 0.2381], ["N", 0.5, 0.8333, 0.2381], ["N", 0.5, 0.3333, 0.2381], ["N", 0.6667, 0.6667, 0.2381], ["N", 0.8333, 1.0, 0.2381], ["N", 0.6667, 0.1667, 0.2381], ["N", 0.8333, 0.5, 0.2381], ["N", 0.0, 0.8333, 0.2381], ["N", 1.0, 0.3333, 0.2381], ["H", 0.3333, 1.0, 0.2601], ["H", 0.1667, 0.1667, 0.2601], ["H", 0.3333, 0.5, 0.2601], ["H", 0.5, 0.8333, 0.2601], ["H", 0.6667, 0.6667, 0.2601], ["H", 0.6667, 0.1667, 0.2601], ["H", 0.8333, 0.5, 0.2601], ["H", 0.0, 0.8333, 0.2601], ["H", 1.0, 0.3333, 0.2601], ["O", 0.5721, 0.0853, 0.7413], ["O", 0.8658, 0.0544, 0.7107], ["O", 0.3597, 0.0798, 0.7788], ["O", 0.6823, 0.3472, 0.9609], ["Al", 0.4933, 0.8349, 0.9486], ["Al", 0.0056, 0.792, 0.9338], ["Al", 0.1866, 0.2738, 0.7705], ["O", 0.1155, 0.0993, 0.7492], ["Sc", 0.2944, 0.9964, 0.6767], ["Al", 0.2825, 0.2907, 0.6621], ["Al", 0.6575, 0.6347, 0.8096], ["O", 0.1159, 0.2147, 0.6845], ["Al", 0.8497, 0.5215, 0.6619], ["Al", 0.5155, 0.0634, 0.7781], ["Al", 0.0586, 0.7307, 0.7215], ["O", 0.202, 0.201, 0.8038], ["O", 0.7015, 0.5199, 0.7887], ["Al", 0.1442, 0.7758, 0.8221], ["O", 0.6536, 0.215, 0.7948], ["O", 0.2776, 0.7524, 0.6933], ["Al", 0.7157, 0.9311, 0.7824], ["O", 0.8581, 0.6649, 0.6432], ["O", 0.8398, 0.7828, 0.6925], ["Al", 0.3215, 0.5212, 0.8102], ["Al", 0.5414, 0.4645, 0.7645], ["Al", 0.6873, 0.1576, 0.8924], ["Sc", 0.0466, 0.3686, 0.9196], ["O", 0.2692, 0.4223, 0.8452], ["O", 0.3036, 0.1639, 0.9597], ["O", 0.8187, 0.068, 0.8116], ["Sc", 0.4748, 0.8228, 0.6681], ["O", 0.0575, 0.6999, 0.8526], ["O", 0.301, 0.7013, 0.871], ["Al", 0.3452, 0.4988, 0.9471], ["O", 0.9815, 0.4441, 0.9578], ["O", 0.2958, 0.144, 0.6484], ["Sc", 0.8389, 0.9999, 0.935], ["O", 0.5669, 0.8866, 0.8513], ["O", 0.1508, 0.8172, 0.6464], ["O", 0.2489, 0.082, 0.9022], ["Al", 0.147, 0.6484, 0.6629], ["Al", 0.9827, 0.8111, 0.6667], ["O", 0.8009, 0.1009, 0.7612], ["O", 0.7528, 0.184, 0.8573], ["Al", 0.4777, 0.7918, 0.8821], ["Al", 0.3174, 0.3986, 0.7224], ["O", 0.5096, 0.1235, 0.8968], ["Al", 0.2311, 0.0303, 0.749], ["O", 0.5517, 0.2222, 0.6872], ["O", 0.6592, 0.859, 0.9593], ["O", 0.099, 0.9047, 0.8085], ["O", 0.1235, 0.4773, 0.6845], ["O", 0.8158, 0.1572, 0.9613], ["Al", 0.1562, 0.1761, 0.9503], ["O", 0.7142, 0.4988, 0.689], ["O", 0.1705, 0.4288, 0.7864], ["O", 0.3253, 0.9198, 0.8245], ["O", 0.9944, 0.6352, 0.6866], ["O", 0.3411, 0.0884, 0.7192], ["Al", 0.7616, 0.633, 0.7144], ["Al", 0.7011, 0.029, 0.7286], ["Al", 0.0733, 0.5217, 0.7753], ["O", 0.3947, 0.3571, 0.6938], ["Sc", 0.6682, 0.5114, 0.9383], ["O", 0.6363, 0.0164, 0.6919], ["O", 0.1377, 0.3215, 0.7348], ["O", 0.1839, 0.3475, 0.6407], ["O", 0.4501, 0.9579, 0.9626], ["O", 0.8209, 0.2955, 0.9129], ["O", 0.0538, 0.6526, 0.7938], ["O", 0.8731, 0.2083, 0.6496], ["O", 0.4898, 0.3757, 0.8886], ["Al", 0.0485, 0.3164, 0.6652], ["O", 0.6578, 0.6157, 0.8451], ["O", 0.2638, 0.4573, 0.9139], ["Al", 0.8099, 0.2002, 0.7918], ["O", 0.499, 0.5033, 0.9595], ["O", 0.0529, 0.1191, 0.8616], ["O", 0.0565, 0.1773, 0.919], ["O", 0.3299, 0.679, 0.8132], ["O", 0.4707, 0.9993, 0.647], ["Al", 0.5566, 0.3783, 0.6721], ["Sc", 0.6584, 0.1522, 0.6624], ["Al", 0.4409, 0.8498, 0.8235], ["O", 0.9604, 0.9078, 0.915], ["Al", 0.27, 0.0549, 0.8139], ["O", 0.7616, 0.7986, 0.792], ["O", 0.3611, 0.5778, 0.7251], ["O", 0.8579, 0.6724, 0.9573], ["Al", 0.0799, 0.0585, 0.8948], ["O", 0.1109, 0.5989, 0.7399], ["O", 0.8929, 0.3815, 0.7791], ["Al", 0.2809, 0.5279, 0.8781], ["O", 0.7389, 0.0207, 0.9008], ["O", 0.4829, 0.5426, 0.7943], ["O", 0.1118, 0.8923, 0.6957], ["Sc", 0.7879, 0.037, 0.8543], ["O", 0.6028, 0.3444, 0.7487], ["O", 0.6287, 0.8583, 0.7461], ["Al", 0.8077, 0.3061, 0.9495], ["O", 0.1279, 0.8515, 0.7513], ["Al", 0.5436, 0.7045, 0.7264], ["Al", 0.2025, 0.2345, 0.841], ["Sc", 0.3198, 0.9584, 0.9267], ["O", 0.3091, 0.678, 0.6434], ["O", 0.3632, 0.351, 0.7552], ["O", 0.1969, 0.348, 0.9637], ["Sc", 0.9624, 0.7669, 0.7787], ["O", 0.1523, 0.8701, 0.9589], ["O", 0.9929, 0.5096, 0.6426], ["O", 0.1278, 0.7689, 0.9109], ["O", 0.8887, 0.6566, 0.7397], ["O", 0.6966, 0.3598, 0.6453], ["Al", 0.5211, 0.1967, 0.7247], ["O", 0.4768, 0.6313, 0.8843], ["O", 0.652, 0.8869, 0.6423], ["Sc", 0.7849, 0.9156, 0.6762], ["O", 0.6095, 0.5931, 0.7357], ["O", 0.7161, 0.6155, 0.9054], ["O", 0.9571, 0.945, 0.6476], ["Al", 0.728, 0.3817, 0.7776], ["O", 0.368, 0.6608, 0.9613], ["O", 0.5493, 0.9354, 0.793], ["O", 0.4477, 0.8555, 0.9142], ["O", 0.9995, 0.0418, 0.9657], ["O", 0.3237, 0.1658, 0.8464], ["O", 0.091, 0.4884, 0.8864], ["Al", 0.2159, 0.5902, 0.7132], ["Al", 0.4092, 0.1975, 0.8823], ["Al", 0.5871, 0.5554, 0.8785], ["O", 0.4667, 0.4209, 0.6446], ["Al", 0.0425, 0.1492, 0.7195], ["Al", 0.1296, 0.6664, 0.8814], ["O", 0.581, 0.7544, 0.6908]]}, "structure_after_r2scan": {"lattice_angstrom": [[9.567, 5.524, 0.0], [-9.567, 5.524, 0.0], [0.0, 0.0, 46.321]], "sites_fractional": [["Ga", 0.9982, 0.5011, 0.6032], ["Ga", 0.1636, 0.8294, 0.6061], ["Ga", 0.9958, 0.993, 0.6086], ["Ga", 0.1703, 0.3353, 0.6018], ["Ga", 0.3295, 0.6644, 0.6045], ["Ga", 0.3292, 0.1614, 0.6074], ["Ga", 0.4981, 0.4916, 0.6071], ["Ga", 0.665, 0.8384, 0.6054], ["Ga", 0.4933, 0.9945, 0.6064], ["Ga", 0.6698, 0.3372, 0.6049], ["Ga", 0.8356, 0.6688, 0.6045], ["Ga", 0.844, 0.1708, 0.608], ["N", 0.1648, 0.6664, 0.5905], ["N", 0.3303, 0.9979, 0.5925], ["N", 0.1635, 0.1612, 0.5926], ["N", 0.3395, 0.5026, 0.5912], ["N", 0.4961, 0.8327, 0.5911], ["N", 0.4979, 0.3256, 0.5918], ["N", 0.6637, 0.6659, 0.5938], ["N", 0.837, 0.0035, 0.5925], ["N", 0.6694, 0.1646, 0.5951], ["N", 0.8315, 0.5004, 0.5901], ["N", 0.0015, 0.8346, 0.5913], ["N", 0.0012, 0.3346, 0.5911], ["Ga", 0.1667, 0.6674, 0.5491], ["Ga", 0.3327, 0.9998, 0.5502], ["Ga", 0.1658, 0.1641, 0.5502], ["Ga", 0.3353, 0.5014, 0.5493], ["Ga", 0.4994, 0.8334, 0.5495], ["Ga", 0.4992, 0.3319, 0.5499], ["Ga", 0.6657, 0.6663, 0.5505], ["Ga", 0.835, 0.0012, 0.5503], ["Ga", 0.6674, 0.166, 0.5508], ["Ga", 0.833, 0.5003, 0.5488], ["Ga", 0.0008, 0.8343, 0.5498], ["Ga", 0.9993, 0.3331, 0.5492], ["N", 0.0, 0.5, 0.5358], ["N", 0.1667, 0.8333, 0.5358], ["N", 0.0, 0.0, 0.5358], ["N", 0.1667, 0.3333, 0.5358], ["N", 0.3333, 0.6667, 0.5358], ["N", 0.3333, 0.1667, 0.5358], ["N", 0.5, 0.5, 0.5358], ["N", 0.6667, 0.8333, 0.5358], ["N", 0.5, 0.0, 0.5358], ["N", 0.6667, 0.3333, 0.5358], ["N", 0.8333, 0.6667, 0.5358], ["N", 0.8333, 0.1667, 0.5358], ["Ga", 0.0, 0.5, 0.4936], ["Ga", 0.1667, 0.8333, 0.4936], ["Ga", 0.0, 0.0, 0.4936], ["Ga", 0.1667, 0.3333, 0.4936], ["Ga", 0.3333, 0.6667, 0.4936], ["Ga", 0.3333, 0.1667, 0.4936], ["Ga", 0.5, 0.5, 0.4936], ["Ga", 0.6667, 0.8333, 0.4936], ["Ga", 0.5, 0.0, 0.4936], ["Ga", 0.6667, 0.3333, 0.4936], ["Ga", 0.8333, 0.6667, 0.4936], ["Ga", 0.8333, 0.1667, 0.4936], ["N", 0.1667, 0.6667, 0.4798], ["N", 0.3333, 1.0, 0.4798], ["N", 0.1667, 0.1667, 0.4798], ["N", 0.3333, 0.5, 0.4798], ["N", 0.5, 0.8333, 0.4798], ["N", 0.5, 0.3333, 0.4798], ["N", 0.6667, 0.6667, 0.4798], ["N", 0.8333, 1.0, 0.4798], ["N", 0.6667, 0.1667, 0.4798], ["N", 0.8333, 0.5, 0.4798], ["N", 0.0, 0.8333, 0.4798], ["N", 1.0, 0.3333, 0.4798], ["Ga", 0.1667, 0.6667, 0.4375], ["Ga", 0.3333, 1.0, 0.4375], ["Ga", 0.1667, 0.1667, 0.4375], ["Ga", 0.3333, 0.5, 0.4375], ["Ga", 0.5, 0.8333, 0.4375], ["Ga", 0.5, 0.3333, 0.4375], ["Ga", 0.6667, 0.6667, 0.4375], ["Ga", 0.8333, 1.0, 0.4375], ["Ga", 0.6667, 0.1667, 0.4375], ["Ga", 0.8333, 0.5, 0.4375], ["Ga", 0.0, 0.8333, 0.4375], ["Ga", 1.0, 0.3333, 0.4375], ["N", 0.0, 0.5, 0.4237], ["N", 0.1667, 0.8333, 0.4237], ["N", 0.0, 0.0, 0.4237], ["N", 0.1667, 0.3333, 0.4237], ["N", 0.3333, 0.6667, 0.4237], ["N", 0.3333, 0.1667, 0.4237], ["N", 0.5, 0.5, 0.4237], ["N", 0.6667, 0.8333, 0.4237], ["N", 0.5, 0.0, 0.4237], ["N", 0.6667, 0.3333, 0.4237], ["N", 0.8333, 0.6667, 0.4237], ["N", 0.8333, 0.1667, 0.4237], ["Ga", 0.0, 0.5, 0.3814], ["Ga", 0.1667, 0.8333, 0.3814], ["Ga", 0.0, 0.0, 0.3814], ["Ga", 0.1667, 0.3333, 0.3814], ["Ga", 0.3333, 0.6667, 0.3814], ["Ga", 0.3333, 0.1667, 0.3814], ["Ga", 0.5, 0.5, 0.3814], ["Ga", 0.6667, 0.8333, 0.3814], ["Ga", 0.5, 0.0, 0.3814], ["Ga", 0.6667, 0.3333, 0.3814], ["Ga", 0.8333, 0.6667, 0.3814], ["Ga", 0.8333, 0.1667, 0.3814], ["N", 0.1667, 0.6667, 0.3676], ["N", 0.3333, 1.0, 0.3676], ["N", 0.1667, 0.1667, 0.3676], ["N", 0.3333, 0.5, 0.3676], ["N", 0.5, 0.8333, 0.3676], ["N", 0.5, 0.3333, 0.3676], ["N", 0.6667, 0.6667, 0.3676], ["N", 0.8333, 1.0, 0.3676], ["N", 0.6667, 0.1667, 0.3676], ["N", 0.8333, 0.5, 0.3676], ["N", 0.0, 0.8333, 0.3676], ["N", 1.0, 0.3333, 0.3676], ["H", 0.3333, 1.0, 0.3456], ["H", 0.1667, 0.1667, 0.3456], ["H", 0.3333, 0.5, 0.3456], ["H", 0.5, 0.8333, 0.3456], ["H", 0.6667, 0.6667, 0.3456], ["H", 0.6667, 0.1667, 0.3456], ["H", 0.8333, 0.5, 0.3456], ["H", 0.0, 0.8333, 0.3456], ["H", 1.0, 0.3333, 0.3456], ["Ga", 0.0009, 0.496, 0.997], ["Ga", 0.1673, 0.8415, 0.9975], ["Ga", 1.0, 0.0023, 0.0036], ["Ga", 0.1677, 0.3355, 0.0037], ["Ga", 0.3354, 0.6679, 0.0012], ["Ga", 0.3314, 0.1678, 0.9988], ["Ga", 0.5027, 0.5011, 1.0], ["Ga", 0.6679, 0.8352, 0.9996], ["Ga", 0.4949, 0.0008, 0.0008], ["Ga", 0.6665, 0.3352, 0.0006], ["Ga", 0.8415, 0.669, 0.997], ["Ga", 0.8327, 0.1619, 0.0006], ["N", 0.1657, 0.6684, 0.011], ["N", 0.3308, 0.0028, 0.0141], ["N", 0.169, 0.1698, 0.0158], ["N", 0.3376, 0.5032, 0.0148], ["N", 0.5012, 0.8348, 0.0142], ["N", 0.5, 0.3341, 0.0134], ["N", 0.6719, 0.6685, 0.0119], ["N", 0.8295, 0.9976, 0.0153], ["N", 0.6652, 0.1665, 0.0135], ["N", 0.8377, 0.5019, 0.0128], ["N", 1.0, 0.8336, 0.0138], ["N", 0.9986, 0.3322, 0.0143], ["Ga", 0.1656, 0.6669, 0.0548], ["Ga", 0.3323, 0.0003, 0.0558], ["Ga", 0.1678, 0.167, 0.0569], ["Ga", 0.3346, 0.5008, 0.0566], ["Ga", 0.5007, 0.8339, 0.0561], ["Ga", 0.4995, 0.3329, 0.0557], ["Ga", 0.6684, 0.6673, 0.055], ["Ga", 0.8323, 0.9997, 0.0567], ["Ga", 0.6662, 0.1666, 0.0558], ["Ga", 0.8346, 0.501, 0.0552], ["Ga", 0.9998, 0.8323, 0.0557], ["Ga", 0.9992, 0.3335, 0.0562], ["N", 0.0, 0.5, 0.0699], ["N", 0.1667, 0.8333, 0.0699], ["N", 0.0, 0.0, 0.0699], ["N", 0.1667, 0.3333, 0.0699], ["N", 0.3333, 0.6667, 0.0699], ["N", 0.3333, 0.1667, 0.0699], ["N", 0.5, 0.5, 0.0699], ["N", 0.6667, 0.8333, 0.0699], ["N", 0.5, 0.0, 0.0699], ["N", 0.6667, 0.3333, 0.0699], ["N", 0.8333, 0.6667, 0.0699], ["N", 0.8333, 0.1667, 0.0699], ["Ga", 0.0, 0.5, 0.1121], ["Ga", 0.1667, 0.8333, 0.1121], ["Ga", 0.0, 0.0, 0.1121], ["Ga", 0.1667, 0.3333, 0.1121], ["Ga", 0.3333, 0.6667, 0.1121], ["Ga", 0.3333, 0.1667, 0.1121], ["Ga", 0.5, 0.5, 0.1121], ["Ga", 0.6667, 0.8333, 0.1121], ["Ga", 0.5, 0.0, 0.1121], ["Ga", 0.6667, 0.3333, 0.1121], ["Ga", 0.8333, 0.6667, 0.1121], ["Ga", 0.8333, 0.1667, 0.1121], ["N", 0.1667, 0.6667, 0.126], ["N", 0.3333, 1.0, 0.126], ["N", 0.1667, 0.1667, 0.126], ["N", 0.3333, 0.5, 0.126], ["N", 0.5, 0.8333, 0.126], ["N", 0.5, 0.3333, 0.126], ["N", 0.6667, 0.6667, 0.126], ["N", 0.8333, 1.0, 0.126], ["N", 0.6667, 0.1667, 0.126], ["N", 0.8333, 0.5, 0.126], ["N", 0.0, 0.8333, 0.126], ["N", 1.0, 0.3333, 0.126], ["Ga", 0.1667, 0.6667, 0.1682], ["Ga", 0.3333, 1.0, 0.1682], ["Ga", 0.1667, 0.1667, 0.1682], ["Ga", 0.3333, 0.5, 0.1682], ["Ga", 0.5, 0.8333, 0.1682], ["Ga", 0.5, 0.3333, 0.1682], ["Ga", 0.6667, 0.6667, 0.1682], ["Ga", 0.8333, 1.0, 0.1682], ["Ga", 0.6667, 0.1667, 0.1682], ["Ga", 0.8333, 0.5, 0.1682], ["Ga", 0.0, 0.8333, 0.1682], ["Ga", 1.0, 0.3333, 0.1682], ["N", 0.0, 0.5, 0.182], ["N", 0.1667, 0.8333, 0.182], ["N", 0.0, 0.0, 0.182], ["N", 0.1667, 0.3333, 0.182], ["N", 0.3333, 0.6667, 0.182], ["N", 0.3333, 0.1667, 0.182], ["N", 0.5, 0.5, 0.182], ["N", 0.6667, 0.8333, 0.182], ["N", 0.5, 0.0, 0.182], ["N", 0.6667, 0.3333, 0.182], ["N", 0.8333, 0.6667, 0.182], ["N", 0.8333, 0.1667, 0.182], ["Ga", 0.0, 0.5, 0.2243], ["Ga", 0.1667, 0.8333, 0.2243], ["Ga", 0.0, 0.0, 0.2243], ["Ga", 0.1667, 0.3333, 0.2243], ["Ga", 0.3333, 0.6667, 0.2243], ["Ga", 0.3333, 0.1667, 0.2243], ["Ga", 0.5, 0.5, 0.2243], ["Ga", 0.6667, 0.8333, 0.2243], ["Ga", 0.5, 0.0, 0.2243], ["Ga", 0.6667, 0.3333, 0.2243], ["Ga", 0.8333, 0.6667, 0.2243], ["Ga", 0.8333, 0.1667, 0.2243], ["N", 0.1667, 0.6667, 0.2381], ["N", 0.3333, 1.0, 0.2381], ["N", 0.1667, 0.1667, 0.2381], ["N", 0.3333, 0.5, 0.2381], ["N", 0.5, 0.8333, 0.2381], ["N", 0.5, 0.3333, 0.2381], ["N", 0.6667, 0.6667, 0.2381], ["N", 0.8333, 1.0, 0.2381], ["N", 0.6667, 0.1667, 0.2381], ["N", 0.8333, 0.5, 0.2381], ["N", 0.0, 0.8333, 0.2381], ["N", 1.0, 0.3333, 0.2381], ["H", 0.3333, 1.0, 0.2601], ["H", 0.1667, 0.1667, 0.2601], ["H", 0.3333, 0.5, 0.2601], ["H", 0.5, 0.8333, 0.2601], ["H", 0.6667, 0.6667, 0.2601], ["H", 0.6667, 0.1667, 0.2601], ["H", 0.8333, 0.5, 0.2601], ["H", 0.0, 0.8333, 0.2601], ["H", 1.0, 0.3333, 0.2601], ["O", 0.5766, 0.0873, 0.7414], ["O", 0.8709, 0.0587, 0.7107], ["O", 0.3657, 0.0818, 0.7792], ["O", 0.6811, 0.3447, 0.9604], ["Al", 0.4958, 0.8354, 0.9485], ["Al", 0.0047, 0.7879, 0.934], ["Al", 0.193, 0.2761, 0.7709], ["O", 0.1204, 0.1018, 0.7496], ["Sc", 0.2963, 0.9975, 0.6773], ["Al", 0.2868, 0.2932, 0.6625], ["Al", 0.662, 0.635, 0.8099], ["O", 0.1214, 0.2173, 0.685], ["Al", 0.8529, 0.5241, 0.6621], ["Al", 0.5221, 0.0666, 0.7783], ["Al", 0.0628, 0.733, 0.7218], ["O", 0.2101, 0.2022, 0.804], ["O", 0.7084, 0.5231, 0.7887], ["Al", 0.1489, 0.7789, 0.8227], ["O", 0.6604, 0.2178, 0.7949], ["O", 0.2805, 0.7537, 0.6934], ["Al", 0.7211, 0.933, 0.7826], ["O", 0.8613, 0.667, 0.6432], ["O", 0.8433, 0.7846, 0.6926], ["Al", 0.3278, 0.5224, 0.8105], ["Al", 0.5474, 0.4663, 0.7647], ["Al", 0.6967, 0.1621, 0.8917], ["Sc", 0.0498, 0.3693, 0.9199], ["O", 0.2728, 0.4222, 0.8453], ["O", 0.3038, 0.1671, 0.9599], ["O", 0.8255, 0.0698, 0.8116], ["Sc", 0.4774, 0.8238, 0.6685], ["O", 0.06, 0.7028, 0.853], ["O", 0.3012, 0.7008, 0.8713], ["Al", 0.3456, 0.4992, 0.9472], ["O", 0.9832, 0.4457, 0.9578], ["O", 0.3004, 0.1468, 0.6484], ["Sc", 0.8421, 0.999, 0.9349], ["O", 0.5717, 0.8889, 0.8514], ["O", 0.1534, 0.8195, 0.6465], ["O", 0.257, 0.082, 0.9021], ["Al", 0.1494, 0.6501, 0.6631], ["Al", 0.9856, 0.8132, 0.6668], ["O", 0.8056, 0.1032, 0.7614], ["O", 0.7643, 0.1892, 0.8568], ["Al", 0.4786, 0.7914, 0.8817], ["Al", 0.3229, 0.4008, 0.7227], ["O", 0.5206, 0.1278, 0.8957], ["Al", 0.2362, 0.033, 0.7496], ["O", 0.5578, 0.2259, 0.6879], ["O", 0.6616, 0.8607, 0.9592], ["O", 0.1056, 0.908, 0.8086], ["O", 0.1262, 0.4793, 0.6846], ["O", 0.8184, 0.159, 0.9607], ["Al", 0.1567, 0.178, 0.9507], ["O", 0.7188, 0.5016, 0.6891], ["O", 0.1771, 0.4306, 0.7867], ["O", 0.3303, 0.9216, 0.8251], ["O", 0.9982, 0.6383, 0.6867], ["O", 0.3452, 0.0894, 0.7195], ["Al", 0.7659, 0.6352, 0.7147], ["Al", 0.7057, 0.0312, 0.729], ["Al", 0.0798, 0.5243, 0.7757], ["O", 0.3998, 0.359, 0.694], ["Sc", 0.6533, 0.4952, 0.9346], ["O", 0.6399, 0.017, 0.692], ["O", 0.1435, 0.3246, 0.735], ["O", 0.1865, 0.348, 0.6409], ["O", 0.4506, 0.957, 0.9623], ["O", 0.826, 0.3012, 0.9126], ["O", 0.062, 0.6562, 0.7941], ["O", 0.8764, 0.21, 0.6498], ["O", 0.5078, 0.3815, 0.8927], ["Al", 0.0523, 0.3168, 0.6658], ["O", 0.6612, 0.6089, 0.8453], ["O", 0.2676, 0.4581, 0.9137], ["Al", 0.8168, 0.2028, 0.7921], ["O", 0.4978, 0.4999, 0.9591], ["O", 0.0602, 0.1185, 0.8617], ["O", 0.0624, 0.1783, 0.9187], ["O", 0.3398, 0.6812, 0.8136], ["O", 0.4748, 0.0018, 0.6472], ["Al", 0.5607, 0.3808, 0.6724], ["Sc", 0.662, 0.1545, 0.663], ["Al", 0.4472, 0.8529, 0.8234], ["O", 0.9673, 0.9089, 0.9151], ["Al", 0.2772, 0.0586, 0.8144], ["O", 0.7649, 0.7995, 0.7924], ["O", 0.3655, 0.5797, 0.725], ["O", 0.8585, 0.6668, 0.9568], ["Al", 0.0869, 0.0583, 0.895], ["O", 0.1152, 0.601, 0.7401], ["O", 0.8999, 0.3845, 0.7793], ["Al", 0.2815, 0.5276, 0.8779], ["O", 0.748, 0.0262, 0.9004], ["O", 0.4878, 0.5419, 0.7946], ["O", 0.1145, 0.8945, 0.6958], ["Sc", 0.7955, 0.0397, 0.8543], ["O", 0.6093, 0.3468, 0.749], ["O", 0.6342, 0.8602, 0.7461], ["Al", 0.8099, 0.3081, 0.9492], ["O", 0.1326, 0.8541, 0.7513], ["Al", 0.548, 0.7063, 0.7266], ["Al", 0.2089, 0.2356, 0.8412], ["Sc", 0.3173, 0.9514, 0.9269], ["O", 0.3111, 0.6808, 0.6433], ["O", 0.3692, 0.3527, 0.7552], ["O", 0.1951, 0.3497, 0.9635], ["Sc", 0.9682, 0.7691, 0.779], ["O", 0.1538, 0.8708, 0.9588], ["O", 0.9955, 0.513, 0.6426], ["O", 0.1273, 0.7631, 0.9115], ["O", 0.8937, 0.6598, 0.7398], ["O", 0.6985, 0.3621, 0.6453], ["Al", 0.5251, 0.1987, 0.7252], ["O", 0.4773, 0.6304, 0.883], ["O", 0.6546, 0.8887, 0.6424], ["Sc", 0.788, 0.9177, 0.6764], ["O", 0.6137, 0.5948, 0.7357], ["O", 0.7155, 0.6305, 0.9066], ["O", 0.9595, 0.9465, 0.6475], ["Al", 0.735, 0.3848, 0.7779], ["O", 0.3696, 0.6616, 0.9611], ["O", 0.5551, 0.9382, 0.793], ["O", 0.4518, 0.8555, 0.914], ["O", 0.0, 0.044, 0.9658], ["O", 0.3349, 0.1734, 0.847], ["O", 0.0922, 0.4855, 0.8859], ["Al", 0.2193, 0.5909, 0.7135], ["Al", 0.4193, 0.2014, 0.8833], ["Al", 0.5922, 0.5604, 0.8789], ["O", 0.4708, 0.4245, 0.6448], ["Al", 0.0472, 0.1522, 0.72], ["Al", 0.1292, 0.6636, 0.8814], ["O", 0.584, 0.7558, 0.6909]]}, "definitions": "The barrier for holes is the channel's valence edge less the insulator's, and that for electrons is the insulator's conduction edge less the channel's. By our own rule, the glass's valence edge passes over one filled level for every 20 anions, which in oxides usually puts it 0.2 to 0.7 eV under the highest, and with nitrogen can put it further. Its conduction edge passes over up to as many empty levels that are spread over fewer than ten atoms.", "run_times": ["r²SCAN and HSE06 on the channel's crystal (4 atoms): 11 s on 16 vCPUs (Intel Xeon).", "melt, quench and vibrations of the glass with PET-MAD, 6 runs (125 atoms): 2,991 to 3,122 s each on 4 vCPUs (AMD EPYC).", "r²SCAN relaxation of the glass in the DFT code, 6 runs (125 atoms): 108 to 453 s each on 16 vCPUs (AMD EPYC, Intel Xeon).", "levels of the glass in the DFT code, once with HSE06 and twice with dielectric-dependent PBE0, 6 runs (125 atoms): 178 to 411 s each on 16 vCPUs (AMD EPYC, Intel Xeon).", "melt and quench of the insulator on the channel with PET-MAD, 10 runs (302 atoms): 1,037 to 1,952 s each on 16 vCPUs (AMD EPYC, Intel Xeon).", "r²SCAN relaxation of the stack in the DFT code, 10 runs (392 atoms): 285 to 1,495 s each on 16 vCPUs (AMD EPYC, Intel Xeon)."]}